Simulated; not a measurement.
{"formula": "LaIrIn5", "space_group": "P4/mmm", "property": "phonon-limited electrical resistivity", "method": {"name": "Harmonic phonons and their coupling to the electrons by linear response in r²SCAN, without spin–orbit coupling, and then the Boltzmann equation, whose result our own script scales to the converged plasma energy", "program": "dft", "known_error": "In our tests it gave 0.35 to 1.6 times the measured resistivities of 37 compounds, and typically 0.85 times."}, "notes": ["The mesh of phonons stands for a supercell 12 Å wide. The electrons' smearing of 0.4 eV, with which the phonons were calculated, can hide a weak charge-density wave. For the sums over the Fermi surface, the phonons and their coupling were interpolated onto a much denser mesh.", "The resistivity that is given without an axis is the inverse of the conductivity's mean over directions, the mean free path is a mean too, and the plasma energy a root mean square.", "Spin–orbit coupling is left out, which may matter with Ir.", "In our tests on 20 superconductors, λ in r²SCAN was typically 1.5 times the value inferred from experiment."], "caution": "Some of these results are doubtful; see the notes after them.", "values": {"resistivity_300K_microohm_cm": 15, "resistivity_by_axis_300K_microohm_cm": {"a": 13, "c": 20}, "resistivity_rise_300K_percent_per_K": 0.35, "resistivity_77K_microohm_cm": 3.0, "resistivity_of_8nm_wire_along_best_of_three_axes_300K_microohm_cm": 28, "current_weighted_mean_free_path_300K_nm": 12, "drude_lifetime_300K_fs": 15, "electronic_thermal_conductivity_by_wiedemann_franz_300K_W_per_m_K": 49, "plasma_energy_eV": 4.7, "plasma_energy_by_axis_eV": {"a": 5.0, "c": 4.0}, "root_mean_square_fermi_speed_1e6_m_per_s": 0.81, "states_of_both_spins_at_fermi_level_per_eV_per_atom": 0.32, "electron_phonon_coupling_lambda": 0.29, "transport_electron_phonon_coupling": 0.29, "phonon_energy_below_which_half_of_the_transport_coupling_lies_meV": 11, "phonon_energy_below_which_half_of_the_resistivity_at_77K_lies_meV": 10}, "structure": {"cell": {"a": 4.718, "c": 7.62}, "sites": [["La", "1a", 0, 0, 0], ["Ir", "1b", 0, 0, 0.5], ["In", "1c", 0.5, 0.5, 0], ["In", "4i", 0, 0.5, 0.3075]], "relaxed_in": "r²SCAN", "starting_structure": "a calculated one from the Materials Project"}, "ground_state": {"method": "r²SCAN", "program": "dft", "energy_above_hull_meV_per_atom": 0, "magnetic_order": "none"}, "notes_on_the_results": {"notes": ["In μΩ cm, the resistivity is 1207 times the transport coupling, λ_tr, over the square of the plasma energy in eV, times 0.98 for how fully 300 K excites the phonons, and times 0.99 for the rest: the current favours the states that scatter least, and the bands change within kT of the Fermi level. The rise with temperature and the value at 77 K are by Ziman's formula, which at 77 K lay 10 to 80% above the full Boltzmann equation in our tests.", "The wire is a square one along a, the best of three directions at right angles, whose walls scatter every electron diffusely. Wires in other directions may differ: in our two tests on cubic metals, they gave up to 7% more in NiAl, and about twice as much in ReO₃.", "The mean free path isn't scaled to the converged plasma energy, and its convergence with the mesh for the Fermi surface wasn't checked. With an eighth of the points on the mesh for the Fermi surface, the resistivity comes out within 1%, and the wire's differs by 7%. The full mesh's density of states is within 3% of the converged one. The phonons' own mesh wasn't refined. At q = (0, 0, 0.5), q = (0.5, 0, 0.5) and q = (0.5, 0.5, 0.5) in the reciprocal axes of the cell that is given, where a distortion would double the primitive cell, the phonons are merely interpolated, so an instability there could be missed."]}, "run_times": {"this_property": ["r²SCAN single point, 2 runs (7 atoms): 8 s (75 k-points) and 16 s (512 k-points) on 4 vCPUs (AMD EPYC).", "r²SCAN relaxation (7 atoms, 216 k-points, 3 steps): 13 s on 4 vCPUs (AMD EPYC).", "r²SCAN DFPT electron–phonon coupling with its ground state, Boltzmann resistivity and Eliashberg equations (7 atoms, 216 k-points, 8-point q-mesh, 4,096-point fine k- and q-mesh): 17 min on 60 vCPUs (Intel Xeon).", "Together these used 17 vCPU-hours."]}}